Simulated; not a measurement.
{"formula": "ZrSe2IBr", "space_group": "P-1", "property": "band gap", "method": {"name": "HSE06, without phonons or spin–orbit coupling, but for the values that name the coupling", "program": "dft", "known_error": "In our tests on 150 semiconductors to which it gave 1 to 4 eV, HSE06 missed the measured gap by 0.3 eV on average, and was up to about 1 eV too narrow in ionic ones."}, "notes": ["HSE06's band edges were sought on its k-mesh, at points where the ground state's bands lie at or near their edges, and where its own levels pointed to a narrower gap. So a place that symmetry doesn't fix is usually taken from those bands, and is only rough.", "The change that spin–orbit coupling makes to the gap is from HSE06 made self-consistent with it.", "In our tests on 16 gaps under 4 eV, HSE06 with the coupling was 0.2 eV narrower than measured on average, and it can be 1 eV narrower in an ionic crystal.", "Coordinates of k are in the reciprocal axes of the conventional cell."], "structure": {"cell": {"a": 7.052, "b": 7.134, "c": 7.4, "alpha": 67.51, "beta": 71.23, "gamma": 62.19}, "sites": [["Zr", "2i", 0.1294, 0.2234, 0.5001], ["Se", "2i", 0.0521, 0.5947, 0.1822], ["Se", "2i", 0.2567, 0.4632, 0.6152], ["I", "2i", 0.4209, 0.8333, 0.7615], ["Br", "2i", 0.1583, 0.9886, 0.27]], "relaxed_in": "r²SCAN+rVV10", "starting_structure": "a calculated one from the Open Quantum Materials Database"}, "values": {"band_gap_eV": 1.93, "gap_type": "indirect", "valence_top_at": "near k = (0.41, 0.13, 0.61)", "conduction_bottom_at": "near k = (0.24, 0.18, −0.05)", "least_direct_gap_eV": 2.02, "least_direct_gap_at": "near k = (0.39, 0.22, −0.24)", "band_gap_with_spin_orbit_eV": 1.88, "least_direct_gap_with_spin_orbit_eV": 1.96}, "ground_state": {"method": "r²SCAN+rVV10", "program": "dft", "energy_above_hull_meV_per_atom": 0, "band_gap_eV": 1.39, "band_gap_with_spin_orbit_eV": 1.35, "magnetic_order": "none"}, "run_times": {"this_property": ["HSE06 single point with band energies (10 atoms, 60 k-points, bands at 9 k-points): 39 s on 32 vCPUs (Intel Xeon).", "HSE06 single point with band energies (10 atoms, 18 k-points, bands at 3 k-points): 18 s on 16 vCPUs (Intel Xeon).", "HSE06+SOC single point with band energies (10 atoms, 18 k-points, bands at 3 k-points): 2.8 min on 16 vCPUs (Intel Xeon).", "Together these used 71 vCPU-minutes."]}}